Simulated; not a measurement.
{"formula": "BaSnS2", "space_group": "P2_1/m", "property": "band gap", "method": {"name": "HSE06, without phonons or spin–orbit coupling, but for the values that name the coupling", "program": "dft", "known_error": "In our tests on 150 semiconductors to which it gave 1 to 4 eV, HSE06 missed the measured gap by 0.3 eV on average, and was up to about 1 eV too narrow in ionic ones."}, "notes": ["HSE06's band edges were sought on its k-mesh, at points where the ground state's bands lie at or near their edges, and where its own levels pointed to a narrower gap. So a place that symmetry doesn't fix is usually taken from those bands, and is only rough.", "The change that spin–orbit coupling makes to the gap is from HSE06 made self-consistent with it.", "Coordinates of k are in the reciprocal axes of the conventional cell."], "values": {"band_gap_eV": 1.32, "gap_type": "indirect", "valence_top_at": "near k = (0.43, 0.01, −0.4)", "conduction_bottom_at": "near k = (0.45, 0, 0.17)", "least_direct_gap_eV": 1.38, "least_direct_gap_at": "zone-boundary point k = (0.5, 0, 0)", "band_gap_with_spin_orbit_eV": 1.3, "least_direct_gap_with_spin_orbit_eV": 1.35}, "measured": ["Measured on BaSnS2 (monoclinic, P21/c): band gap 2.4 eV."], "structure": {"cell": {"a": 4.558, "b": 4.31, "c": 11.845, "beta": 98.04}, "sites": [["Ba", "2e", 0.1983, 0.25, 0.3582], ["Sn", "2e", 0.2595, 0.25, 0.8734], ["S", "2e", 0.3028, 0.25, 0.6273], ["S", "2e", 0.3979, 0.25, 0.1113]], "relaxed_in": "r²SCAN+rVV10", "starting_structure": "a calculated one from the Open Quantum Materials Database"}, "ground_state": {"method": "r²SCAN+rVV10", "program": "dft", "energy_above_hull_meV_per_atom": 97, "band_gap_eV": 1.02, "band_gap_with_spin_orbit_eV": 1.0, "magnetic_order": "none"}, "notes_on_the_results": {"notes": ["At their nearest, the two edges' k-points lie 0.23 Å⁻¹ apart.", "The remaining notes are on the crystal's structure and ground state.", "The crystal lies 97 meV per atom above another structure of this formula, a measured one (COD 2106986) in space group P2_1/c."]}, "run_times": {"this_property": ["HSE06 single point with band energies, 2 runs (8 atoms): 9 s (18 k-points, bands at 3 k-points) and 23 s (72 k-points, bands at 6 k-points) on 16 vCPUs (Intel Xeon).", "HSE06+SOC single point with band energies (8 atoms, 18 k-points, bands at 3 k-points): 26 s on 16 vCPUs (AMD EPYC).", "Together these used 15 vCPU-minutes."]}}